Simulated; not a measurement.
{"material": "amorphous SiO₂/largely crystalline HfO₂ with an oxide layer of 50% Bi and 50% Sn, at 3.6×10¹⁴ cations/cm²", "family": "thinner and thicker dipole layers between amorphous silica and largely crystalline hafnia", "design": {"dopant": "Bi", "codopant": "Sn", "share": 50, "cations": 4}, "added_cations_1e14_per_cm2": {"Bi": 1.81, "Sn": 1.81}, "method": "Learned potentials made this structure. NEP89 quenched the two films, and PET-MAD relaxed them, and then, with every mass set to 25 u, melted the middle of the stack at 5000 K, held it at 3200 K for 4.5 ps, cooled it to 1400 K in 9 ps and then to 100 K, and relaxed it. r²SCAN at 500 eV (PAW, Γ point, dipole correction) then relaxed it for up to 12 steps, towards 0.12 eV/Å. Atoms tagged 0 stayed where the potentials put them, and those tagged 2 moved as one body. The undoped stacks' and crystalline oxides' values were calculated beforehand in the DFT code, with the same PAW files. A threshold shift is the vacuum step of a blank, which is the same stack with a layer of HfO₂, less this stack's. The blank's layer has as many cations as this one. What HSE06 adds to the blank is taken from a blank with eight. No cell was tested for whether bonds still join the silica to the hafnia.", "check_against_measurements": "At this dose the method failed its check. With La, Al and Y, mean shifts from the blank were 0.165 V off, where predicting no shift gives 0.166, though the three came out in the measured order. From the stack with no layer, which wasn't the check's zero, they were 0.05 V off. The measured values were interpolated or scaled from other doses, and the other elements and quantities are unchecked at this one. No measured shift was compared for Bi. No measured shift was compared for Sn.", "limits": "There is no silicon channel, gate metal or fixed charge, and the layer was put at the interface by hand. The potentials have no explicit long-range electrostatics. PET-MAD's energies favour large dipoles more than r²SCAN's do, so it probably exaggerates differences between layers. The slab's free faces can set its gap. The melt's height is fixed by an assumed volume for each oxide, which the added thickness mostly repeats.", "note": "This is one small glass. Its step scatters from glass to glass by 0.6 to 1.2 V, depending on the layer, so only the mean of many is a prediction. A state's shares are as the DFT code divides it among the atoms, and another division would give other shares.", "zero_of_the_shifts": "The blank only adds HfO₂ to HfO₂, which should shift nothing, yet its vacuum step lies 0.21 ± 0.05 V from that of the stack with no layer, for an unknown cause. So the zero of these shifts is unsure by about that much, and those from the blank were mostly more negative than the measured ones. This layer's mean shift is negative from the blank and positive from the stack with no layer, so the calculation doesn't show which way it moves a threshold.", "threshold_shift_of_all_cells_V": {"mean": -0.192, "standard_error": 0.061, "cells": 123, "mean_from_the_stack_with_no_layer": 0.01}, "r2SCAN": {"vacuum_step_hafnia_less_silica_eV": -1.196, "slab_gap_eV": 3.347, "highest_filled_state_shares": {"O": 0.95, "Si": 0.01, "Hf": 0.02, "Bi": 0.0, "Sn": 0.01}, "lowest_empty_state_shares": {"O": 0.57, "Si": 0.1, "Hf": 0.02, "Bi": 0.0, "Sn": 0.3}, "threshold_shift_V": 0.136, "largest_force_left_eV_per_angstrom": 0.119, "dopants": {"Bi": {"effective_coordination_number": 4.69, "oxygen_bond_angstrom": 2.27, "share_of_its_oxygens_on_Si": 0.38, "share_of_its_oxygens_on_Hf": 0.75}, "Sn": {"effective_coordination_number": 5.01, "oxygen_bond_angstrom": 2.019, "share_of_its_oxygens_on_Si": 0.45, "share_of_its_oxygens_on_Hf": 0.64}}, "Si_O_Si_bridges": 40, "oxygens_on_one_Si": 16, "O_O_bonds": 0}, "structure_from_the_learned_potentials": {"cell_angstrom": [10.5, 10.5, 28.0], "elements": "O O Si O O O O Si Si O O Si O O O Si O O Si Si Si O O Si O O O Si O O Si Si O O O O O Si Si O O O Si Si O O Si O O Si O O O O O O O O O Si O Si Si O O O O Si Si O O Si Hf O O O Hf Hf O O O Hf O Hf O Hf Hf O O Hf Hf O O O O Hf O O O O Hf Hf O Hf Hf O O O O O O O O O Hf Hf Hf Hf O O O O O Hf O O Hf O O O O Hf O O O Hf Hf O O O Hf O O O Bi O O O O Sn Bi O O O Sn", "tags": "10001011101011000110110111110011001110110101000100010101111001010000100011221212111121222222212221121212211211221112122212211111111212221122122111111111111", "positions_angstrom": [[9.868, 3.12, 10.049], [0.514, 7.755, 8.056], [7.578, 5.099, 6.094], [5.448, 2.96, 7.448], [9.957, 0.718, 11.221], [6.96, 9.418, 5.877], [0.418, 9.196, 12.733], [10.176, 4.505, 10.877], [2.626, 0.557, 9.472], [1.35, 4.02, 5.51], [0.703, 1.269, 13.295], [0.034, 3.964, 6.494], [1.319, 1.466, 9.56], [1.097, 0.186, 15.632], [3.249, 5.728, 5.74], [6.077, 6.374, 8.348], [7.47, 6.648, 5.52], [9.974, 5.819, 9.883], [10.246, 1.556, 9.903], [3.808, 7.034, 6.504], [5.068, 5.011, 10.76], [7.164, 2.483, 13.129], [5.039, 7.69, 5.675], [4.087, 6.924, 15.352], [1.632, 6.978, 12.319], [7.704, 10.245, 10.682], [5.438, 10.283, 12.789], [6.317, 3.847, 13.459], [6.71, 7.757, 7.781], [0.316, 5.029, 7.686], [6.423, 10.487, 9.752], [1.842, 0.935, 14.383], [4.504, 6.445, 7.878], [2.979, 3.756, 7.581], [8.33, 0.257, 17.003], [3.112, 0.188, 11.004], [9.335, 4.499, 12.223], [4.164, 3.02, 8.405], [0.688, 7.758, 13.449], [4.019, 8.284, 14.535], [4.05, 3.232, 5.257], [1.957, 6.372, 9.567], [5.555, 2.891, 5.842], [10.206, 0.132, 12.7], [9.461, 0.794, 8.688], [3.743, 1.508, 8.814], [9.966, 0.881, 7.159], [5.672, 1.191, 10.737], [0.534, 10.145, 6.846], [2.902, 4.169, 5.99], [2.411, 9.718, 8.585], [5.989, 6.073, 9.924], [6.595, 4.036, 5.33], [5.96, 4.498, 11.98], [0.008, 2.388, 6.882], [5.235, 9.415, 10.173], [3.098, 5.712, 14.9], [1.288, 4.571, 11.284], [3.716, 5.688, 11.408], [0.559, 6.25, 8.697], [9.084, 4.483, 5.928], [4.664, 10.457, 11.333], [1.488, 8.949, 7.5], [4.542, 3.848, 9.747], [8.576, 0.774, 6.348], [6.12, 1.372, 5.667], [6.996, 5.216, 7.63], [7.029, 0.372, 6.603], [2.135, 5.975, 11.143], [2.605, 8.134, 6.614], [6.599, 0.377, 8.227], [6.583, 7.89, 6.157], [1.679, 1.692, 17.15], [3.258, 8.936, 19.038], [6.491, 5.484, 22.735], [1.572, 0.236, 20.929], [3.848, 3.771, 18.608], [2.683, 8.983, 21.21], [10.391, 2.279, 17.765], [9.349, 3.734, 20.73], [6.05, 10.352, 18.187], [6.756, 1.71, 17.214], [0.566, 7.772, 17.664], [9.129, 3.861, 18.316], [4.049, 1.986, 22.699], [1.768, 8.968, 16.656], [0.097, 0.232, 22.316], [4.102, 0.237, 20.735], [9.298, 1.986, 22.69], [2.686, 1.986, 21.219], [7.933, 5.483, 21.207], [9.296, 5.488, 22.686], [6.493, 8.979, 22.735], [2.368, 3.664, 17.275], [1.24, 1.984, 22.743], [5.348, 0.23, 22.32], [4.1, 3.733, 20.735], [6.034, 7.517, 18.101], [8.766, 0.06, 13.426], [6.819, 3.731, 20.928], [4.192, 7.072, 18.63], [5.346, 7.231, 22.313], [8.292, 7.245, 16.944], [5.347, 3.732, 22.32], [7.935, 1.983, 21.212], [7.989, 5.52, 18.998], [2.914, 5.549, 19.165], [1.57, 3.734, 20.929], [5.132, 2.202, 18.314], [5.786, 1.264, 15.619], [9.347, 7.232, 20.724], [6.819, 0.232, 20.925], [0.048, 5.282, 18.685], [5.161, 5.16, 18.061], [6.839, 5.691, 16.979], [0.094, 3.734, 22.318], [4.806, 10.15, 14.895], [2.683, 5.485, 21.213], [1.239, 5.486, 22.737], [9.351, 0.237, 20.728], [5.546, 6.328, 15.652], [4.097, 7.231, 20.729], [6.492, 1.98, 22.739], [4.194, 0.257, 18.628], [8.198, 1.987, 19.076], [0.897, 10.402, 18.064], [9.528, 0.409, 18.588], [2.753, 1.814, 19.012], [4.931, 3.595, 14.22], [1.289, 8.016, 14.94], [9.827, 6.915, 13.7], [0.094, 7.233, 22.31], [8.532, 9.01, 18.998], [1.566, 7.234, 20.918], [4.049, 8.982, 22.685], [7.933, 8.982, 21.205], [9.374, 5.07, 14.14], [3.413, 10.475, 16.759], [6.817, 7.233, 20.918], [1.241, 8.98, 22.735], [9.5, 7.03, 18.604], [9.298, 8.984, 22.68], [4.048, 5.486, 22.69], [7.36, 3.651, 17.157], [2.871, 3.956, 13.761], [2.252, 2.307, 15.186], [6.344, 9.112, 15.536], [3.311, 7.404, 16.808], [7.37, 4.74, 14.338], [7.264, 0.73, 12.385], [1.152, 5.442, 16.564], [0.745, 4.488, 14.577], [3.156, 0.293, 13.805], [9.43, 4.871, 16.395], [7.222, 8.962, 17.252]]}, "structure_after_r2SCAN": {"cell_angstrom": [10.5, 10.5, 28.0], "elements": "O O Si O O O O Si Si O O Si O O O Si O O Si Si Si O O Si O O O Si O O Si Si O O O O O Si Si O O O Si Si O O Si O O Si O O O O O O O O O Si O Si Si O O O O Si Si O O Si Hf O O O Hf Hf O O O Hf O Hf O Hf Hf O O Hf Hf O O O O Hf O O O O Hf Hf O Hf Hf O O O O O O O O O Hf Hf Hf Hf O O O O O Hf O O Hf O O O O Hf O O O Hf Hf O O O Hf O O O Bi O O O O Sn Bi O O O Sn", "tags": "10001011101011000110110111110011001110110101000100010101111001010000100011221212111121222222212221121212211211221112122212211111111212221122122111111111111", "positions_angstrom": [[9.881, 3.129, 9.906], [0.514, 7.755, 8.056], [7.578, 5.099, 6.094], [5.448, 2.96, 7.448], [9.781, 0.808, 11.253], [6.96, 9.418, 5.877], [0.26, 9.012, 12.542], [10.19, 4.464, 10.796], [2.634, 0.546, 9.477], [1.35, 4.02, 5.51], [0.803, 1.005, 13.162], [0.034, 3.964, 6.494], [1.303, 1.403, 9.665], [1.189, -0.139, 15.463], [3.249, 5.728, 5.74], [6.077, 6.374, 8.348], [7.47, 6.648, 5.52], [9.988, 5.835, 9.887], [10.217, 1.554, 9.909], [3.808, 7.034, 6.504], [5.119, 4.986, 10.756], [7.287, 2.401, 12.84], [5.039, 7.69, 5.675], [4.137, 6.54, 15.048], [1.625, 6.912, 12.154], [7.7, 10.034, 10.647], [5.507, 10.008, 12.662], [6.383, 3.661, 13.351], [6.71, 7.757, 7.781], [0.316, 5.029, 7.686], [6.444, 10.351, 9.714], [1.946, 0.567, 14.201], [4.504, 6.445, 7.878], [2.979, 3.756, 7.581], [8.462, -0.235, 16.705], [3.142, 0.114, 10.974], [9.328, 4.375, 12.121], [4.164, 3.02, 8.405], [0.666, 7.61, 13.286], [4.118, 7.864, 14.181], [4.05, 3.232, 5.257], [1.996, 6.305, 9.487], [5.555, 2.891, 5.842], [10.156, 0.0, 12.621], [9.461, 0.794, 8.688], [3.743, 1.508, 8.814], [9.966, 0.881, 7.159], [5.698, 1.033, 10.722], [0.534, 10.145, 6.846], [2.902, 4.169, 5.99], [2.411, 9.718, 8.585], [6.006, 6.071, 9.922], [6.595, 4.036, 5.33], [6.027, 4.51, 11.978], [0.008, 2.388, 6.882], [5.21, 9.294, 10.038], [3.121, 5.346, 14.61], [1.308, 4.488, 11.186], [3.737, 5.61, 11.374], [0.559, 6.25, 8.697], [9.084, 4.483, 5.928], [4.679, 10.282, 11.261], [1.488, 8.949, 7.5], [4.595, 3.814, 9.749], [8.576, 0.774, 6.348], [6.12, 1.372, 5.667], [6.996, 5.216, 7.63], [7.029, 0.372, 6.603], [2.173, 5.882, 11.052], [2.605, 8.134, 6.614], [6.599, 0.377, 8.227], [6.583, 7.89, 6.157], [1.781, 1.298, 16.945], [3.362, 8.484, 18.734], [6.611, 5.016, 22.442], [1.692, -0.232, 20.636], [4.008, 3.326, 18.323], [2.803, 8.515, 20.918], [10.486, 1.842, 17.528], [9.468, 3.266, 20.438], [6.182, 9.915, 17.895], [6.89, 1.234, 16.869], [0.638, 7.338, 17.411], [9.217, 3.404, 18.08], [4.168, 1.518, 22.406], [1.86, 8.589, 16.483], [0.216, -0.236, 22.023], [4.222, -0.232, 20.442], [9.417, 1.517, 22.397], [2.806, 1.517, 20.927], [8.053, 5.015, 20.914], [9.416, 5.02, 22.393], [6.612, 8.511, 22.442], [2.467, 3.248, 17.055], [1.36, 1.516, 22.45], [5.467, -0.238, 22.027], [4.219, 3.265, 20.443], [6.148, 7.072, 17.835], [8.767, -0.054, 13.443], [6.938, 3.263, 20.635], [4.315, 6.623, 18.326], [5.466, 6.762, 22.02], [8.374, 6.778, 16.615], [5.466, 3.264, 22.028], [8.054, 1.514, 20.92], [8.078, 5.057, 18.715], [3.049, 5.095, 18.871], [1.689, 3.266, 20.637], [5.231, 1.733, 17.922], [6.009, 0.826, 15.212], [9.466, 6.764, 20.431], [6.939, -0.236, 20.633], [0.153, 4.833, 18.454], [5.281, 4.701, 17.722], [6.945, 5.199, 16.575], [0.214, 3.265, 22.026], [4.872, 9.704, 14.694], [2.803, 5.017, 20.92], [1.358, 5.018, 22.444], [9.47, -0.231, 20.435], [5.57, 5.923, 15.381], [4.217, 6.763, 20.436], [6.611, 1.512, 22.446], [4.335, -0.188, 18.354], [8.29, 1.511, 18.79], [1.012, 9.986, 17.859], [9.619, -0.044, 18.31], [2.897, 1.369, 18.749], [4.999, 3.259, 14.041], [1.384, 7.844, 14.711], [9.886, 6.681, 13.635], [0.214, 6.765, 22.018], [8.628, 8.54, 18.713], [1.685, 6.766, 20.626], [4.169, 8.513, 22.393], [8.053, 8.514, 20.912], [9.465, 4.824, 14.046], [3.558, 10.035, 16.49], [6.937, 6.765, 20.625], [1.36, 8.512, 22.442], [9.566, 6.559, 18.313], [9.418, 8.516, 22.388], [4.167, 5.018, 22.398], [7.493, 3.163, 16.876], [2.917, 3.566, 13.533], [2.426, 1.925, 14.983], [6.398, 8.634, 15.282], [3.404, 7.024, 16.52], [7.427, 4.469, 14.365], [7.273, 0.552, 12.354], [1.288, 5.022, 16.393], [0.815, 4.13, 14.343], [3.199, -0.16, 13.608], [9.544, 4.474, 16.211], [7.322, 8.489, 16.962]]}, "run_times": ["melt and quench of 2 cells with the learned potential PET-MAD, 64 runs (155 atoms): 1,879 to 5,284 s each on 4 vCPUs (AMD EPYC, Intel Xeon).", "r²SCAN relaxation, 128 runs (155 atoms): 81 to 1,087 s each on 16 vCPUs (AMD EPYC, Intel Xeon).", "HSE06 single point, 4 runs (155 atoms): 502 to 830 s each on 16 vCPUs (AMD EPYC, Intel Xeon)."]}